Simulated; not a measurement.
{"formula": "Ba2Mn2As2O", "space_group": "C2/m", "property": "quasiparticle band gap", "method": {"name": "G₀W₀ from r²SCAN, without phonons or spin–orbit coupling, but for the values that name the coupling", "program": "VASP 6.6.1", "known_error": "In our tests on 16 magnetic insulators of 3d metals, G₀W₀ from r²SCAN missed the measured gap, mostly an optical one, by 0.35 eV on average and by 1.1 at worst, and was usually too narrow."}, "notes": ["VASP gives the quasiparticle levels, in the ground state's magnetic order, and our own scripts extrapolate them in k-points and basis and interpolate them between k-points.", "Coordinates of k are in the reciprocal axes of the conventional cell.", "The remaining notes are on the crystal's structure and ground state.", "r²SCAN can choose the wrong magnetic order, or give one to a crystal that really has none."], "caution": "Some of these results are doubtful; see the notes after them.", "structure": {"cell": {"a": 12.038, "b": 4.199, "c": 7.53, "beta": 121.79}, "sites": [["Ba", "4i", 0.4509, 0, 0.7035], ["Mn", "4i", 0.1865, 0, 0.0677], ["As", "4i", 0.1895, 0, 0.7304], ["O", "2a", 0, 0, 0]], "relaxed_in": "r²SCAN", "starting_structure": "a calculated one from the Materials Project"}, "values": {"band_gap_eV": 1.59, "gap_type": "direct, or nearly so", "valence_top_at": "zone-boundary point k = (1, 0, 0)", "conduction_bottom_at": "zone-boundary point k = (1, 0, 0)", "least_direct_gap_eV": 1.59, "numerical_error_eV": 0.11, "band_gap_with_spin_orbit_eV": 1.56, "band_gap_in_r²SCAN_eV": 1.18, "quasiparticle_weight_at_valence_top": 0.72, "quasiparticle_weight_at_conduction_bottom": 0.75}, "ground_state": {"method": "r²SCAN", "program": "our DFT code", "energy_above_hull_meV_per_atom": 0, "band_gap_eV": 1.16, "magnetic_order": "antiferromagnetic"}, "notes_on_the_results": {"notes": ["Other k-points, in another valley or along a flat band, lie so near an edge in energy that whether the gap is direct is too close to tell.", "By their charge within the atoms' spheres, the states at the top are 32% Mn d and 18% As p, and those at the bottom 14% Ba d and 13% Mn d. At the bottom, most of the charge lies between the spheres. At the k-points that were calculated, the lowest empty level with 35% or more of its charge in d orbitals lies 0.42 eV above the bottom. It has 42% in them, with most on Mn. In r²SCAN that margin is 0.23 eV. The bands are mixed, so counting d levels from another share moves G₀W₀'s margin, to 0.23 eV from 30% and 0.65 eV from 50%. In these runs r²SCAN's own gap is 1.18 eV. The electrons' permittivity ε∞, in the RPA on r²SCAN's orbitals, is 8.5 on the finest mesh, and 9.2 on the one before. The quasiparticles' weights Z are 0.72 at the top and 0.75 at the bottom.", "Convergence: meshes of 8 and 12 k-points, with the screening and the empty bands cut off at 100 eV, put the two edge states 1.45 eV apart. Extrapolating the mesh changes that by +0.06 eV, and extrapolating the basis by +0.09 eV. These steps are numerical, and only their sum is G₀W₀'s gap. The basis's effect was found on a coarse mesh, with cutoffs of up to 350 eV, and carried to these states by a fit on their orbitals. The gap's numerical error is about ±0.11 eV, mostly from the k-mesh.", "With spin–orbit coupling and the spins along c, the gap is 1.56 eV and the lowest empty d level lies 0.41 eV above the bottom. The shifts are those of like states in self-consistent r²SCAN+U, at the edges' k-points and others near them in energy. That run has a U of 4 eV, starts from the collinear filling of the d orbitals, and tries no other."]}, "run_times": {"this_property": ["Our DFT code, r²SCAN single point with band energies (7 atoms, 240 k-points, bands at 4 k-points, spin-polarised): 27 s on 4 vCPUs (AMD EPYC)."]}}